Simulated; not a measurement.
{"fragment": "CH3CH2CH", "formula": "C3H6", "face": "Mo(110)", "about": "Part of a network of reactions for the thermal atomic layer deposition of Mo on itself. The slab was cut from the crystal at rev-vdW-DF2's lattice (a = 3.149 Å), and is 6.7 Å thick, with its lowest 50% of atoms held. In rev-vdW-DF2's tests of this slab with Cl, CO and an adatom, a finer k-mesh than the energies' moved an energy of adsorption by up to 0.03 eV (1.5%), a wider cell (where the site was the same) by 0.02 eV (0.8%), and more held layers by 0.02 eV (0.9%), where the percentages are of those energies' mean size. ", "method": "Plane-wave PAW DFT. rev-vdW-DF2 made the structures and vibrations, from starts that learned potentials proposed, and r²SCAN+rVV10, optB88-vdW and RPBE are single points on those structures. optB88-vdW is close kin to rev-vdW-DF2, so their agreement shows little, and RPBE has no dispersion, so it binds large fragments too weakly. A star marks what is adsorbed. Each fragment is alone in its cell on a clean face, where a film that grows is crowded and rough. Energies are electronic, with no zero-point energy unless they say so. The slab is Mo64, with its lowest 32 atoms held, in a cell of 1.12 nm² by 25 Å, with a dipole correction. Its k-mesh is 2×2 shifted for structures and 3×3 for energies, which are extrapolated from a Gaussian smearing of 0.2 eV. Each energy had a search for lower electronic states. rev-vdW-DF2's also tested for a magnet, and the other methods have spin only where it found one. Free molecules and solids were relaxed in rev-vdW-DF2 too, in cells and meshes of their own, and each method has one cutoff for them and the slab. Atoms count as bonded within 1.22 times the sum of their covalent radii plus 0.1 Å, and hollows of different stacking aren't told apart. Wavenumbers are with the slab held still, so by the reduced mass the stretch of a bond to one of its atoms is too low, by up to about half where that atom is much the lighter.", "search": "The learned potential PET-MAD relaxed 112 starts, which were made by docking it at random sites. It then tried 64 changes to the lowest. Another learned potential relaxed 144 more starts. DFT relaxed 5 of the proposed structures.", "known_errors": ["Against 9 binding energies of H, O and small molecules on Ru, Rh and Ir, derived from measurements, the mean absolute error was 0.33 eV (29% of the mean size) in rev-vdW-DF2, 0.49 (43%) in r²SCAN+rVV10, 0.33 (29%) in optB88-vdW and 0.29 (25%) in RPBE. In rev-vdW-DF2, all of them were too strong. RPBE's error is mostly that of NH₃ and two alkanes, which it binds too weakly or not at all. In rev-vdW-DF2, 7 differences between them of over 0.2 eV (0.61 on average) were 25% off, and 100% had the right sign. So rev-vdW-DF2 missed our pass mark (0.2 eV and 25%, with differences under 50% off and 85% right in sign). Trends between faces are barely tested. No measured case had a halogen, a precursor or a large ligand, or was on Mo or a compound.", "A random 75 early fragments were searched again, about three times as hard and from another seed. In rev-vdW-DF2 that found a state over 0.1 eV lower (3% of a mean formation energy) in 6 of them, by at most 0.8 eV. The larger ones among them had had about 50 to 65 starts on PET-MAD, where later ones have 112."], "formation_energy_eV": {"reaction": "3 CH4(g) → CH3CH2CH* + 3 H2(g)", "rev-vdW-DF2": 1.27, "r²SCAN+rVV10": 1.38, "optB88-vdW": 1.34, "RPBE": 2.39, "range": "1.12 eV, 70% of their mean size (0.11 eV without RPBE)", "signs": "agree"}, "in_rev-vdW-DF2": {"bonded": "C to 3 Mo; H to 1 Mo (×2); C to 1 Mo", "bonds_to_the_slab_Å": {"C1–Mo(s)": [2.18, 2.21, 2.23], "H2–Mo(s)": [1.99], "C3–Mo(s)": [2.55], "H5–Mo(s)": [2.06]}, "own_bonds_Å": {"C1–H2": 1.16, "C1–C3": 1.51, "C3–H4": 1.1, "C3–H5": 1.16, "C3–C6": 1.53, "C6–H7": 1.1, "C6–H8": 1.1, "C6–H9": 1.1}, "bader_charge_e": -0.74, "bader_charges_e": {"C1": -0.74, "H2": -0.03, "C3": 0.01, "H4": 0.04, "H5": -0.05, "C6": 0.02, "H7": 0.01, "H8": 0.01, "H9": -0.0}, "work_function_eV": {"clean": 4.84, "with_it": 4.3}, "d_band_centre_of_the_bonded_atoms_when_clean_eV": -0.21, "largest_move_of_a_slab_atom_Å": 0.11, "wavenumbers_cm-1": "63 91 152 188 234 300 367 490 544 715 890 1026 1033 1040 1179 1260 1346 1357 1424 1434 1492 2290 2343 2920 2930 2992 3016", "poses_and_their_eV_above_it_on_the_structures_mesh": [["C to 3 Mo; H to 1 Mo (×2); C to 1 Mo", 0.0], ["C to 3 Mo; H to 1 Mo", 0.1]], "structure_Å": "C1 0.00 0.00 1.48; H2 -0.88 -0.60 1.94; C3 0.44 0.97 2.55; H4 1.33 0.58 3.08; H5 0.90 1.93 2.09; C6 -0.65 1.40 3.53; H7 -0.28 2.17 4.22; H8 -0.99 0.54 4.13; H9 -1.52 1.81 2.99; Mo(s) -1.37 -0.91 0.04; Mo(s) 1.41 -0.98 0.05; Mo(s) 0.44 1.67 0.10"}, "run_times": ["a search for a fragment's poses with the learned potential PET-MAD (73 atoms): 410 s on 16 vCPUs (AMD EPYC).", "relaxations with a learned potential, and not DFT (73 atoms): 24 s on one shared H100.", "rev-vdW-DF2 relaxation of a slab, 6 runs (64 to 73 atoms): 29 to 287 s each on 16 vCPUs (AMD EPYC).", "rev-vdW-DF2 single point on a slab, with a search for lower electronic states, 3 runs (64 to 73 atoms): 20 to 499 s each on 16 vCPUs (AMD EPYC).", "r²SCAN+rVV10 single point on a slab, with a search for lower electronic states, 2 runs (64 to 73 atoms): 166 to 207 s each on 16 vCPUs (AMD EPYC).", "optB88-vdW single point on a slab, with a search for lower electronic states, 2 runs (64 to 73 atoms): 41 to 63 s each on 16 vCPUs (AMD EPYC).", "RPBE single point on a slab, with a search for lower electronic states, 2 runs (64 to 73 atoms): 45 to 57 s each on 16 vCPUs (AMD EPYC).", "rev-vdW-DF2 force constants of an adsorbate by finite differences in the DFT code, 2 runs (73 atoms): 407 to 690 s each on 16 vCPUs (AMD EPYC)."]}